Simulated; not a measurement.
{"formula": "Ti5MoRu4", "space_group": "P4/mmm", "property": "relaxed structure and formation energy", "method": {"name": "r²SCAN", "program": "dft", "known_error": "On alloys and other crystals with few anions or none in our tests, it missed measured formation enthalpies by 0.05 eV per atom and volumes by 1.5% on average. Its competing phases and elements may have used any of our builds. Put on one zero, their energies agreed within 0.13 meV per atom in nine of ten, but about one magnetic run in fifty ended in another state."}, "notes": ["A learned potential took the relaxation's first steps, and DFT finished it. No distortion of lower symmetry was looked for, except any that an order of spins or orbitals brings, so the crystal may be unstable against one.", "The hull is built from a list of measured and predicted phases of these elements, in the same method. Most of those were relaxed by a learned potential and then loosely by DFT, which in a few left the potential's cell as it was.", "In our tests the cohesive energies of 22 transition metals missed by 0.4 eV per atom on average, and a compound carries its elements' errors in proportion.", "The states at the Fermi level are averaged over about 0.1 eV.", "A label such as Ti1 counts that element's sites, in the structure's order.", "The formation energy is relative to ω-Ti (lower in r²SCAN than its usual form), bcc Mo and hcp Ru.", "Our list of phases has no other structure of this formula, so none was compared."], "values": {"formation_energy_eV_per_atom": -0.679, "energy_above_hull_meV_per_atom": 25, "cohesive_energy_eV_per_atom": 6.1, "band_gap_eV": 0.0, "states_at_fermi_level_per_eV_per_atom": 0.51, "unenhanced_sommerfeld_coefficient_mJ_per_K2_per_mol_of_atoms": 1.21, "density_g_per_cm3": 8.37, "volume_Å3_per_atom": 14.67, "magnetic_order": "none", "dimensions_of_bonding": 3, "is_polar": false, "nearest_neighbours_Å": {"Ti–Ru": 2.64, "Ti–Mo": 2.7}, "neighbours": {"Ti1": "8 Ru at 2.66 Å and 6 Ti (4 at 3.07 and 2 at 3.08 Å)", "Ti2": "8 Ru (4 at 2.64 and 4 at 2.67 Å) and 6 Ti (5 at 3.07 and 1 at 3.08 Å)", "Ti3": "4 Ru at 2.68 Å, 4 Mo at 2.70 Å and 6 Ti (5 at 3.07 and 1 at 3.22 Å)", "Mo": "8 Ti at 2.70 Å, 4 Mo at 3.07 Å and 2 Ru at 3.18 Å", "Ru1": "8 Ti (4 at 2.66 and 4 at 2.67 Å) and 6 Ru (1 at 3.05, 1 at 3.06 and 4 at 3.07 Å)", "Ru2": "8 Ti (4 at 2.64 and 4 at 2.68 Å), 5 Ru (1 at 3.06 and 4 at 3.07 Å) and 1 Mo at 3.18 Å"}, "lowest_mixture_of_other_formulas": [{"formula": "TiRu", "space_group": "Pm-3m", "share_of_atoms": 0.5, "formation_energy_eV_per_atom": -0.839, "structure_is_from": "the Materials Project"}, {"formula": "Ti3Ru2", "space_group": "I4/mmm", "share_of_atoms": 0.25, "formation_energy_eV_per_atom": -0.688, "structure_is_from": "our own calculations"}, {"formula": "Ti2Mo2Ru", "space_group": "I4/mmm", "share_of_atoms": 0.25, "formation_energy_eV_per_atom": -0.451, "structure_is_by_analogy": true}], "energy_above_that_mixture_meV_per_atom": 25}, "structure": {"cell": {"a": 3.074, "c": 15.525}, "sites": [["Ti", "1a", 0, 0, 0], ["Ti", "2g", 0, 0, 0.1985], ["Ti", "2g", 0, 0, 0.3964], ["Mo", "1d", 0.5, 0.5, 0.5], ["Ru", "2h", 0.5, 0.5, 0.0983], ["Ru", "2h", 0.5, 0.5, 0.2951]], "relaxed_in": "r²SCAN", "before_relaxation": {"source": "a calculated one from the Alexandria database", "space_group": "P4/mmm", "cell": {"a": 3.087, "c": 15.619}, "sites": [["Ti", "1a", 0, 0, 0], ["Ti", "2g", 0, 0, 0.1987], ["Ti", "2g", 0, 0, 0.3965], ["Mo", "1d", 0.5, 0.5, 0.5], ["Ru", "2h", 0.5, 0.5, 0.0983], ["Ru", "2h", 0.5, 0.5, 0.2953]]}}, "notes_on_the_results": {"notes": ["No lower state came from starting with parallel or opposed spins."]}, "run_times": {"relaxation_and_ground_state": ["The learned potential PET-MAD, first guess at the structure, which DFT may not use (10 atoms): 10 s on 4 vCPUs (AMD EPYC).", "r²SCAN single point, 6 runs (10 atoms): from 7 s (256 k-points, light settings) to 13 s (256 k-points, spin-polarised, light settings) on 4 vCPUs (AMD EPYC), summing to 61 s.", "r²SCAN single point, 4 runs (20 atoms, 128 k-points, spin-polarised, light settings): 10 to 22 s each on 16 vCPUs (AMD EPYC), summing to 55 s.", "r²SCAN relaxation, 2 runs (10 atoms): 6 s (576 k-points, 4 steps) and 7 s (288 k-points, 5 steps) on 16 vCPUs (AMD EPYC).", "r²SCAN single point with band energies (10 atoms, 324 k-points, bands at 162 k-points): 11 s on 16 vCPUs (AMD EPYC).", "Together these used 26 vCPU-minutes."]}}